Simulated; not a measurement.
{"formula": "PtP2S6", "space_group": "C2", "property": "point defect", "of": {"defect": "Pt vacancy"}, "method": {"name": "r²SCAN+rVV10 supercell at one k-point, searched from several starting structures in PBEsol, corrected for its size, and set against HSE06's band edges", "program": "VASP 6.6.1, with our DFT code for the band edges and the permittivity, and pydefect 0.10.1 for the correction"}, "notes": ["Charges from +2 to −4 were calculated, in a supercell of 54 atoms whose images lie 10.0 Å apart. There, at one mean-value k-point, away from Γ, VASP relaxed 48 defect structures with PBEsol, and then, with r²SCAN+rVV10, the best at each charge that the defect held. A relaxation stops, often at its first step in the second functional, once it is predicted to gain under 4 meV more in the first or 8 meV in the second, and that gain is counted. One that runs out of steps may have up to 50 meV left. The size correction (after Kumagai and Oba) uses a static permittivity of 5.3 to 11.5 by axis.", "The remaining notes are on the crystal's structure and ground state.", "The gap in r²SCAN+rVV10 is typically 20 to 30% too narrow, by our tests."], "caution": "Some of these results are doubtful; see the notes after them.", "structure": {"cell": {"a": 5.784, "b": 10.016, "c": 6.705, "beta": 106.22}, "sites": [["Pt", "2a", 0, 0, 0], ["P", "4c", 0.0548, 0.6667, 0.1679], ["S", "4c", 0.2378, 0.8411, 0.2447], ["S", "4c", 0.2372, 0.1596, 0.2427], ["S", "4c", 0.2398, -0.0002, 0.7568]], "relaxed_in": "r²SCAN+rVV10", "starting_structure": "a calculated one from the Alexandria database"}, "values": {"host_band_gap_eV": 1.91, "stable_charges": [1, 0, -2, -3], "further_charges_may_be_stable": true, "transition_levels": [{"charges": "+1/0", "above_valence_band_eV": null, "below_conduction_band_eV": null}, {"charges": "0/-2", "above_valence_band_eV": 1.47, "below_conduction_band_eV": 0.44}, {"charges": "-2/-3", "above_valence_band_eV": 1.72, "below_conduction_band_eV": 0.19}], "formation_energy_with_fermi_level_at_valence_band_top_eV": {"+2": 2.65, "+1": null, "0": 2.5, "-1": 4.19, "-2": 5.45, "-3": 7.17, "-4": 9.09}, "formation_energy_with_fermi_level_in_mid_gap_eV": 2.5, "growth_for_these_energies": {"favours_the_defect": "most", "chemical_potentials_from_elements_at_0_K_eV": {"Pt": -1.22}, "in_equilibrium_with": ["the phases into which the crystal would decompose, in its place", "solid PtP₂ from the Materials Project", "solid P₄S₁₀ from the Materials Project", "solid PtS₂ from the Materials Project"]}, "unpaired_electrons": {"+1": 1, "0": 0, "-2": null, "-3": 1}, "capture_of_a_carrier": {"charge_before": -2, "captures": "hole", "zero_phonon_line_eV": 1.26, "relaxation_energy_eV": 0.09, "mean_phonon_energy_meV": null, "huang_rhys_factor": null, "classical_barrier_to_nonradiative_capture_eV": null, "emission_peak_if_radiative_eV": 1.17, "emission_width_at_300_K_eV": 0.16}}, "ground_state": {"method": "r²SCAN+rVV10", "program": "our DFT code", "energy_above_hull_meV_per_atom": 8, "magnetic_order": "none"}, "notes_on_the_results": {"notes": ["Aligned by the mean electrostatic potential, HSE06's valence-band top lies 0.40 eV below r²SCAN+rVV10's, and its conduction-band bottom 0.24 eV above r²SCAN+rVV10's, whose gap is 1.27 eV with the supercell's settings. These values leave out spin–orbit coupling, which narrows the ground state's gap by 0.06 eV. Unless it is said below, a deep level stays put while those edges move, so its depth changes by that edge's shift.", "The level (0/−2) takes more than one electron at once (negative U), and there the charge −1 lies 0.22 eV higher. It isn't clear whether one of its orbitals shifts with a band edge from r²SCAN to HSE06, which leaves its donor level (between 1.45 and 1.85 eV below the conduction-band bottom) unsettled.", "At a charge of −2, with two unpaired electrons, its 6 nearest S (at first 2.42 Å away) move by 0.1 to 0.3 Å outwards. At a charge of −3, with one unpaired electron and 56% of the atoms' spin on four S, its 6 nearest S (at first 2.42 Å away) move by 0.1 to 0.3 Å outwards. At a charge of 0, one S atom nearby moves 2.6 Å, into the empty site, and then has 5 S at 2.14 to 2.59 Å. At a charge of +1, with one unpaired electron and 62% of the atoms' spin on two S, one S atom nearby moves 2.6 Å, into the empty site, and then has 3 S at 2.13 to 2.36 Å.", "At a charge of +2 it or the atoms near it can rearrange, but the best such structure that was found misses being stable by 0.61 eV where it comes nearest: one S atom nearby moves 2.7 Å, into the empty site, and then has 3 S at 2.17 to 2.29 Å.", "These energies put the crystal 8 meV per atom above its competing phases of other formulas, which is within the functional's error, so it is taken as level with them, which narrows the chemical potentials' range or fixes them.", "At a charge of −2 the defect can capture a hole from the valence-band top, which frees 1.26 eV. The atoms then move, by 9.7 amu^½ Å in mass-weighted distance, and give 0.09 eV to phonons, so the emission peaks at 1.17 eV. Of that relaxation, 0.08 eV is the correction for the cell's size, mostly for the ions' polarisation beyond it. The motion and its forces are only those within the cell. They relax too little within the cell for the phonons' energy to be told from noise, but by a classical estimate the band is 0.16 eV wide at half its height at 300 K. The two states' parabolas cross 4.0 eV up, which is the classical barrier to capture without light. Any error in HSE06's gap passes into these energies. This capture is at the level (−1/−2), 1.26 eV above the valence-band top and 0.65 eV below the conduction-band bottom. That isn't among the levels above, since the state at a charge of −1 misses being stable by 0.22 eV where it comes nearest. In that state, with one unpaired electron and 72% of the atoms' spin on three S, its 6 nearest S (at first 2.42 Å away) move by up to 0.4 Å outwards and 0.6 Å inwards, and two S have formed a bond of 2.14 Å. With so little relaxation the barrier can't be told from noise either. In our tests in GaN, this method's emission peaks were 0.15 to 0.9 eV too low.", "At the higher charges, the vacancy's holes can bond the anions around it in many ways. So further starting structures brought those anions together, or moved one towards the empty site. The most promising new structures, if any, were also relaxed in r²SCAN+rVV10, and count where it finds them clearly lower. A still lower one isn't ruled out. The spin isn't settled, since with no unpaired electrons the charge of −2 lies only about 0.10 eV higher than with two. This method has missed carriers that trap themselves on low-spin Co in its oxides, so it may miss one on Pt here, and a level near a band edge may in truth be deeper. That near the conduction-band bottom, and at so high a charge, (−2/−3) may not lie in the gap at all, given the error of the correction for the cell's size.", "These numbers aren't settled, and are only for information. With the Fermi level at the valence-band top, the formation energy came out at 2.04 eV at a charge of +1. Counted from the valence-band top, the runs put the level (+1/0) at 0.46 eV.", "At a charge of −4, where it isn't stable, the last carriers may be the band's own, which only so small a cell holds near the defect. The size correction reaches 3.1 eV, so the energy at a charge of −3 and −4 is less sure. The level (−2/−3) lies inside r²SCAN's own conduction band, and would leave the gap if it moved with that edge to HSE06's. Each charge's spin was chosen at a k-point that splits degenerate levels, and in PBEsol unless another came close there, so a higher one may be the true one. At a charge of 0 and +1 it has in effect become S on Pt's site beside a vacancy of S. No barrier to that change was calculated, so a plain vacancy may persist, with other levels. Only the nearest neighbours are listed, so longer bonds may be left out."], "on_the_method": {"known_error": "This sort of defect wasn't checked systematically, but donors' levels deeper than 0.1 eV were 0.4 eV from measured ones on average, and anion vacancies' 0.6 eV; formation energies were 0.5 eV off for Schottky and Frenkel pairs, nearly all in halides, and a like calculation of neutral oxygen vacancies was 0.8 eV off."}}, "run_times": {"this_property": ["Our DFT code, r²SCAN single point, 2 runs (9 atoms): 7 s (48 k-points) and 19 s (192 k-points) on 4 vCPUs (AMD EPYC).", "Our DFT code, r²SCAN single point with band energies, 3 runs (9 atoms, 48 k-points): from 9 s (bands at 10 k-points) to 23 s (bands at 120 k-points) on 4 vCPUs (AMD EPYC), summing to 44 s.", "Our DFT code, HSE06 single point with band energies (9 atoms, 100 k-points, bands at 8 k-points): 1.9 min on 16 vCPUs (Intel Xeon).", "Our DFT code, r²SCAN single point with band energies (9 atoms, 100 k-points, bands at 4 k-points): 11 s on 4 vCPUs (Intel Xeon).", "Our DFT code, r²SCAN DFPT Γ-point phonons, permittivity and Born charges with their ground state (9 atoms, 108 k-points, further k-points of its own for the field's response): 54 s on 16 vCPUs (Intel Xeon).", "pydefect, finite-size charge corrections, 44 runs: 2 to 4 s each on 4 vCPUs, summing to 2.0 min.", "Its runs, timed or not, include those on the perfect crystal, and any on an element, but not those behind its hull of competing phases."]}}